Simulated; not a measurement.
{"series": "Gases in amorphous ZrO₂", "what_changes": "the gas", "about": "These values are gathered from the members' own records, and the series may have further members that aren't given here. A pair of members is compared in the methods that have both. The methods disagree on it if two put it in opposite orders, each by more than any stated margin, and it's otherwise too close to tell if one is within that margin. Signs are counted likewise. A percentage is null where the mean size is within the margin. Agreement between methods doesn't show that they're right.", "quantities": [{"quantity": "the energy of solution at the lowest site, above the free gas, in eV", "methods_and_checks": ["Plane-wave PAW DFT in VASP 6.6.1, at Γ, as medians over up to five periodic amorphous cells of about 100 to 150 atoms, each with one whole, neutral molecule or atom of the gas. The cells were quenched by a learned potential, or built by bond switching with an assumed chemistry, and then relaxed by DFT. A learned potential proposed the sites and paths, with N₂ standing in for O₂ and NO, and r²SCAN+rVV10 converged those that decide. The other methods are single points at its structures, and r²SCAN alone lacks long-range dispersion. There is no zero-point or thermal term. Only the whole gas is followed. One that reacts with a film may be held more tightly, or pass through in another form, which these values leave out. r²SCAN+rVV10's medians, with zero-point energy, were compared with measurements by marks that were set beforehand. For He, Ne, H₂, O₂, Ar and N₂ in plain, melt-quenched amorphous SiO₂ they're 0.07 eV from silica glass's heats of solution on average, and five bind too strongly. That passes the mark of 0.1 eV, but is 64% of their mean size, so it shows little more than that they're small. SiO₂ of ordinary density that was built by bond switching does the same. No other member was checked."], "members": [{"member": "He", "note": "In 5 of 5 cells, r²SCAN+rVV10 gives 0.33, 0.20, 0.18, 0.16 and 0.16.", "r²SCAN+rVV10": 0.18, "rev-vdW-DF2": 0.23, "PBE0-D3(BJ)": 0.18, "r²SCAN": 0.24}, {"member": "Ne", "note": "In 5 of 5 cells, r²SCAN+rVV10 gives 0.57, 0.29, 0.31, 0.22 and 0.23.", "r²SCAN+rVV10": 0.29, "rev-vdW-DF2": 0.44, "PBE0-D3(BJ)": 0.45, "r²SCAN": 0.44}, {"member": "Ar", "note": "In 5 of 5 cells, r²SCAN+rVV10 gives 1.84, 1.12, 1.31, 1.25 and 1.16.", "r²SCAN+rVV10": 1.25, "rev-vdW-DF2": 1.35, "PBE0-D3(BJ)": 1.25, "r²SCAN": 1.6}, {"member": "Kr", "note": "In 5 of 5 cells, r²SCAN+rVV10 gives 2.47, 1.61, 1.94, 1.94 and 1.77.", "r²SCAN+rVV10": 1.94, "rev-vdW-DF2": 2.0, "PBE0-D3(BJ)": 1.76, "r²SCAN": 2.34}, {"member": "H₂", "note": "In 5 of 5 cells, r²SCAN+rVV10 gives 0.32, 0.25, 0.05, 0.08 and 0.03. Doubts: the gas sometimes reacted with the film in the learned potential.", "r²SCAN+rVV10": 0.08, "rev-vdW-DF2": 0.15, "PBE0-D3(BJ)": 0.02, "r²SCAN": 0.22}, {"member": "H₂O", "note": "In 5 of 5 cells, r²SCAN+rVV10 gives -0.30, -0.83, -0.90, -1.02 and -0.98. Doubts: the gas often reacted with the film in the learned potential.", "r²SCAN+rVV10": -0.9, "rev-vdW-DF2": -0.7, "PBE0-D3(BJ)": -0.86, "r²SCAN": -0.61}, {"member": "N₂", "note": "In 5 of 5 cells, r²SCAN+rVV10 gives 1.59, 1.07, 0.95, 1.06 and 1.18. Doubts: the gas sometimes reacted with the film in the learned potential.", "r²SCAN+rVV10": 1.07, "rev-vdW-DF2": 1.17, "PBE0-D3(BJ)": 1.15, "r²SCAN": 1.46}, {"member": "O₂", "note": "In 5 of 5 cells, r²SCAN+rVV10 gives 0.83, 0.77, 0.79, 0.59 and 0.67. Doubts: the gas is partly an ion; spin has passed to the film.", "r²SCAN+rVV10": 0.77, "rev-vdW-DF2": 0.88, "PBE0-D3(BJ)": 1.08, "r²SCAN": 1.13}], "agreement": {"margin": 0.05, "all methods but r²SCAN": {"on_each_member's_sign": {"agree": 7, "disagree": 0, "too_close_to_tell": 1}, "on_each_pair's_order": {"agree": 28, "disagree": 0}}, "all methods": {"on_each_member's_sign": {"agree": 7, "disagree": 0, "too_close_to_tell": 1}, "on_each_pair's_order": {"agree": 27, "disagree": 0, "too_close_to_tell": 1}}, "rev-vdW-DF2 against r²SCAN+rVV10": {"on_each_member's_sign": {"agree": 8, "disagree": 0}, "on_each_pair's_order": {"agree": 28, "disagree": 0}, "mean_difference": 0.105, "mean_absolute_difference_as_percent_of_the_mean_size": 13.0, "mean_absolute_difference_in_changes_between_members_as_percent_of_their_mean_size": 5.6}, "PBE0-D3(BJ) against r²SCAN+rVV10": {"on_each_member's_sign": {"agree": 7, "disagree": 0, "too_close_to_tell": 1}, "on_each_pair's_order": {"agree": 28, "disagree": 0}, "mean_difference": 0.0438, "mean_absolute_difference_as_percent_of_the_mean_size": 12.8, "mean_absolute_difference_in_changes_between_members_as_percent_of_their_mean_size": 16.7}, "r²SCAN against r²SCAN+rVV10": {"on_each_member's_sign": {"agree": 8, "disagree": 0}, "on_each_pair's_order": {"agree": 27, "disagree": 0, "too_close_to_tell": 1}, "mean_difference": 0.267, "mean_absolute_difference_as_percent_of_the_mean_size": 33.0, "mean_absolute_difference_in_changes_between_members_as_percent_of_their_mean_size": 15.0}}}, {"quantity": "the barrier to permeation, which is the highest energy on the lowest endless path minus the free gas's, in eV", "methods_and_checks": ["Plane-wave PAW DFT in VASP 6.6.1, at Γ, as medians over up to five periodic amorphous cells of about 100 to 150 atoms, each with one whole, neutral molecule or atom of the gas. The cells were quenched by a learned potential, or built by bond switching with an assumed chemistry, and then relaxed by DFT. A learned potential proposed the sites and paths, with N₂ standing in for O₂ and NO, and r²SCAN+rVV10 converged those that decide. The other methods are single points at its structures, and r²SCAN alone lacks long-range dispersion. There is no zero-point or thermal term. Only the whole gas is followed. One that reacts with a film may be held more tightly, or pass through in another form, which these values leave out. r²SCAN+rVV10's medians, with zero-point energy, were compared with measurements by marks that were set beforehand. Plain, melt-quenched amorphous SiO₂ passes, against silica glass. For He, Ne, H₂, O₂, Ar and N₂ the barriers to diffusion are off by 0.11 eV (14%) on average, and the permeabilities, at 200 to 1,000 °C, by a factor of 5. With Kr too, the permeabilities' activation energies are off by 0.16 eV (19%). Ar's barriers are too high, and O₂'s and N₂'s too low. SiO₂ of ordinary density that was built by bond switching is too open: its permeabilities are about 30 times too high, and their activation energies just miss their mark of 25%. A looser set of four barriers to diffusion, whose real films may differ from these cells, is off by 44%, and misses its mark of 35%. He's in amorphous ZrSiO₄ is within 1%, and water's is too low by under 10% in SiO₂ and by about a quarter in porous SiCOH, but H₂'s in hydrogenated carbon is six times too high. Against membranes that probably have pores or defects, with no mark, the activation energies of He and H₂ in SiC:H are six to eight times too high, and in the most methylated SiCOH, He's is about 20% too high and CO₂'s a third of the measured one. So a deposited film may pass a gas far more easily than these cells do. No other member was checked."], "members": [{"member": "He", "note": "In 5 of 5 cells, r²SCAN+rVV10 gives 1.77, 1.93, 2.30, 2.26 and 1.55.", "r²SCAN+rVV10": 1.93, "rev-vdW-DF2": 1.87, "PBE0-D3(BJ)": 2.16, "r²SCAN": 2.02}, {"member": "Ne", "note": "In 5 of 5 cells, r²SCAN+rVV10 gives 2.98, 3.12, 2.79, 3.12 and 2.54.", "r²SCAN+rVV10": 2.98, "rev-vdW-DF2": 3.17, "PBE0-D3(BJ)": 3.08, "r²SCAN": 3.13}, {"member": "Ar", "note": "In 5 of 5 cells, r²SCAN+rVV10 gives 5.48, 5.13, 5.27, 5.87 and 5.18. Doubts: a lower path may have been missed; a relaxation failed; a cell's highest top wasn't reached.", "r²SCAN+rVV10": 5.27, "rev-vdW-DF2": 5.22, "PBE0-D3(BJ)": 5.31, "r²SCAN": 5.6}, {"member": "Kr", "note": "In 4 of 5 cells, r²SCAN+rVV10 gives 6.54, 5.92, 6.51 and 5.56. Doubts: the cells with no path may be the higher ones; a lower path may have been missed; a cell's value may be too low.", "r²SCAN+rVV10": 6.21, "rev-vdW-DF2": 6.18, "PBE0-D3(BJ)": 5.94, "r²SCAN": 6.59}, {"member": "H₂", "note": "In 5 of 5 cells, r²SCAN+rVV10 gives 2.06, 1.84, 2.02, 2.26 and 1.64. Doubts: the gas sometimes reacted with the film in DFT; in DFT the gas reacts on its path; a lower path may have been missed.", "r²SCAN+rVV10": 2.02, "rev-vdW-DF2": 2.02, "PBE0-D3(BJ)": 1.98, "r²SCAN": 2.15}, {"member": "N₂", "note": "In 5 of 5 cells, r²SCAN+rVV10 gives 4.98, 4.68, 4.82, 5.33 and 4.74. Doubts: the gas sometimes reacted with the film in the learned potential; a lower path may have been missed.", "r²SCAN+rVV10": 4.82, "rev-vdW-DF2": 4.74, "PBE0-D3(BJ)": 5.17, "r²SCAN": 5.19}, {"member": "O₂", "note": "In 5 of 5 cells, r²SCAN+rVV10 gives 4.20, 3.99, 3.04, 5.07 and 3.66. Doubts: the gas often reacted with the film in DFT; in DFT the gas reacts on its path; a lower path may have been missed; the gas is partly an ion; spin has passed to the film; a relaxation is unfinished; a cell's value may be too low.", "r²SCAN+rVV10": 3.99, "rev-vdW-DF2": 3.84, "PBE0-D3(BJ)": 4.43, "r²SCAN": 4.37}], "agreement": {"margin": 0.05, "all methods but r²SCAN": {"on_each_member's_sign": {"agree": 7, "disagree": 0}, "on_each_pair's_order": {"agree": 20, "disagree": 1}}, "all methods": {"on_each_member's_sign": {"agree": 7, "disagree": 0}, "on_each_pair's_order": {"agree": 20, "disagree": 1}}, "rev-vdW-DF2 against r²SCAN+rVV10": {"on_each_member's_sign": {"agree": 7, "disagree": 0}, "on_each_pair's_order": {"agree": 21, "disagree": 0}, "mean_difference": -0.0257, "mean_absolute_difference_as_percent_of_the_mean_size": 2.1, "mean_absolute_difference_in_changes_between_members_as_percent_of_their_mean_size": 5.7}, "PBE0-D3(BJ) against r²SCAN+rVV10": {"on_each_member's_sign": {"agree": 7, "disagree": 0}, "on_each_pair's_order": {"agree": 20, "disagree": 1}, "mean_difference": 0.121, "mean_absolute_difference_as_percent_of_the_mean_size": 5.4, "mean_absolute_difference_in_changes_between_members_as_percent_of_their_mean_size": 14.6}, "r²SCAN against r²SCAN+rVV10": {"on_each_member's_sign": {"agree": 7, "disagree": 0}, "on_each_pair's_order": {"agree": 21, "disagree": 0}, "mean_difference": 0.261, "mean_absolute_difference_as_percent_of_the_mean_size": 6.7, "mean_absolute_difference_in_changes_between_members_as_percent_of_their_mean_size": 7.5}}}, {"quantity": "the barrier to diffusion, which is the highest energy on the lowest endless path minus the lowest site's, in eV", "methods_and_checks": ["Plane-wave PAW DFT in VASP 6.6.1, at Γ, as medians over up to five periodic amorphous cells of about 100 to 150 atoms, each with one whole, neutral molecule or atom of the gas. The cells were quenched by a learned potential, or built by bond switching with an assumed chemistry, and then relaxed by DFT. A learned potential proposed the sites and paths, with N₂ standing in for O₂ and NO, and r²SCAN+rVV10 converged those that decide. The other methods are single points at its structures, and r²SCAN alone lacks long-range dispersion. There is no zero-point or thermal term. Only the whole gas is followed. One that reacts with a film may be held more tightly, or pass through in another form, which these values leave out. r²SCAN+rVV10's medians, with zero-point energy, were compared with measurements by marks that were set beforehand. Plain, melt-quenched amorphous SiO₂ passes, against silica glass. For He, Ne, H₂, O₂, Ar and N₂ the barriers to diffusion are off by 0.11 eV (14%) on average, and the permeabilities, at 200 to 1,000 °C, by a factor of 5. With Kr too, the permeabilities' activation energies are off by 0.16 eV (19%). Ar's barriers are too high, and O₂'s and N₂'s too low. SiO₂ of ordinary density that was built by bond switching is too open: its permeabilities are about 30 times too high, and their activation energies just miss their mark of 25%. A looser set of four barriers to diffusion, whose real films may differ from these cells, is off by 44%, and misses its mark of 35%. He's in amorphous ZrSiO₄ is within 1%, and water's is too low by under 10% in SiO₂ and by about a quarter in porous SiCOH, but H₂'s in hydrogenated carbon is six times too high. Against membranes that probably have pores or defects, with no mark, the activation energies of He and H₂ in SiC:H are six to eight times too high, and in the most methylated SiCOH, He's is about 20% too high and CO₂'s a third of the measured one. So a deposited film may pass a gas far more easily than these cells do. No other member was checked."], "members": [{"member": "He", "note": "In 5 of 5 cells, r²SCAN+rVV10 gives 1.44, 1.74, 2.12, 2.11 and 1.40.", "r²SCAN+rVV10": 1.74, "rev-vdW-DF2": 1.65, "PBE0-D3(BJ)": 1.98, "r²SCAN": 1.76}, {"member": "Ne", "note": "In 5 of 5 cells, r²SCAN+rVV10 gives 2.41, 2.84, 2.48, 2.90 and 2.32.", "r²SCAN+rVV10": 2.48, "rev-vdW-DF2": 2.43, "PBE0-D3(BJ)": 2.54, "r²SCAN": 2.48}, {"member": "Ar", "note": "In 5 of 5 cells, r²SCAN+rVV10 gives 3.64, 4.01, 3.96, 4.63 and 4.02. Doubts: a lower path may have been missed; a relaxation failed; a cell's highest top wasn't reached.", "r²SCAN+rVV10": 4.01, "rev-vdW-DF2": 3.84, "PBE0-D3(BJ)": 4.0, "r²SCAN": 4.0}, {"member": "Kr", "note": "In 4 of 5 cells, r²SCAN+rVV10 gives 4.07, 4.31, 4.57 and 3.79. Doubts: the cells with no path may be the higher ones; a lower path may have been missed; a cell's value may be too low.", "r²SCAN+rVV10": 4.19, "rev-vdW-DF2": 4.09, "PBE0-D3(BJ)": 3.93, "r²SCAN": 4.15}, {"member": "H₂", "note": "In 5 of 5 cells, r²SCAN+rVV10 gives 1.73, 1.60, 1.97, 2.18 and 1.61. Doubts: the gas sometimes reacted with the film in DFT; in DFT the gas reacts on its path; a lower path may have been missed.", "r²SCAN+rVV10": 1.73, "rev-vdW-DF2": 1.71, "PBE0-D3(BJ)": 1.8, "r²SCAN": 1.71}, {"member": "N₂", "note": "In 5 of 5 cells, r²SCAN+rVV10 gives 3.40, 3.61, 3.86, 4.27 and 3.56. Doubts: the gas sometimes reacted with the film in the learned potential; a lower path may have been missed.", "r²SCAN+rVV10": 3.61, "rev-vdW-DF2": 3.54, "PBE0-D3(BJ)": 3.62, "r²SCAN": 3.58}, {"member": "O₂", "note": "In 5 of 5 cells, r²SCAN+rVV10 gives 3.37, 3.22, 2.25, 4.48 and 3.00. Doubts: the gas often reacted with the film in DFT; in DFT the gas reacts on its path; a lower path may have been missed; the gas is partly an ion; spin has passed to the film; a relaxation is unfinished; a cell's value may be too low.", "r²SCAN+rVV10": 3.22, "rev-vdW-DF2": 2.96, "PBE0-D3(BJ)": 3.32, "r²SCAN": 3.24}], "agreement": {"margin": 0.05, "all methods but r²SCAN": {"on_each_member's_sign": {"agree": 7, "disagree": 0}, "on_each_pair's_order": {"agree": 19, "disagree": 2}}, "all methods": {"on_each_member's_sign": {"agree": 7, "disagree": 0}, "on_each_pair's_order": {"agree": 19, "disagree": 2}}, "rev-vdW-DF2 against r²SCAN+rVV10": {"on_each_member's_sign": {"agree": 7, "disagree": 0}, "on_each_pair's_order": {"agree": 20, "disagree": 0, "too_close_to_tell": 1}, "mean_difference": -0.109, "mean_absolute_difference_as_percent_of_the_mean_size": 3.6, "mean_absolute_difference_in_changes_between_members_as_percent_of_their_mean_size": 7.6}, "PBE0-D3(BJ) against r²SCAN+rVV10": {"on_each_member's_sign": {"agree": 7, "disagree": 0}, "on_each_pair's_order": {"agree": 19, "disagree": 1, "too_close_to_tell": 1}, "mean_difference": 0.03, "mean_absolute_difference_as_percent_of_the_mean_size": 3.6, "mean_absolute_difference_in_changes_between_members_as_percent_of_their_mean_size": 13.6}, "r²SCAN against r²SCAN+rVV10": {"on_each_member's_sign": {"agree": 7, "disagree": 0}, "on_each_pair's_order": {"agree": 20, "disagree": 0, "too_close_to_tell": 1}, "mean_difference": -0.00857, "mean_absolute_difference_as_percent_of_the_mean_size": 0.7, "mean_absolute_difference_in_changes_between_members_as_percent_of_their_mean_size": 2.3}}}]}